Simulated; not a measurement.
{"formula": "Ru2TiGe", "space_group": "Fm-3m", "property": "dielectric response", "method": {"name": "r²SCAN perturbation theory, at 0 K", "program": "dft", "known_error": "In our tests against measurements, in r²SCAN, electronic permittivities were typically 5% off (81 crystals)."}, "notes": ["The remaining notes are on the crystal's structure and ground state.", "In an intermetallic compound, boride, carbide or silicide of a transition metal, the gap in r²SCAN can be too wide as well as too narrow."], "values": {"static_permittivity": null, "electronic_permittivity": null, "ionic_permittivity": null, "refractive_index": null, "principal_refractive_indices": null, "birefringence": null, "reflectance_below_the_gap": null, "electronic_polarisability_Å3_per_formula_unit": null, "static_permittivity_tensor": null, "electronic_permittivity_tensor": null, "born_charges_e": null, "infrared_active_frequencies_cm-1": null, "permittivity_that_each_adds": null, "other_optical_frequencies_cm-1": null, "highest_polar_longitudinal_frequency_cm-1": null}, "structure": {"cell": {"a": 6.039}, "sites": [["Ru", "8c", 0.25, 0.25, 0.25], ["Ti", "4a", 0, 0, 0], ["Ge", "4b", 0.5, 0.5, 0.5]], "relaxed_in": "r²SCAN", "starting_structure": "a calculated one from the Materials Cloud three-dimensional crystals database, as copied in the data set Massive Atomic Diversity"}, "ground_state": {"method": "r²SCAN", "program": "dft", "energy_above_hull_meV_per_atom": 0, "magnetic_order": "none"}, "notes_on_the_results": {"notes": ["The numbers that follow are only as calculated, and are too unsure to count as results. In r²SCAN the gap is only 0.07 eV, which is too small for us to rely on the response to a field.", "Electronic permittivity ε∞, with the ions held: 29.12. Well below the gap and above the vibrations, the mean gives a refractive index of 5.396.", "Born charges in e, as means over directions: Ru −5.39, Ti +6.15, Ge +4.63.", "Static permittivity, with the ions free and the cell held: 57.1. Of the 28.0 that the ions add to the mean permittivity, 14.2 comes from the vibration at 251 cm⁻¹ (kinetic energy 85% Ti and 12% Ru) and 13.8 from that at 207 cm⁻¹ (75% Ge and 25% Ru). The polar vibrations' mean frequency, weighted by what each adds and taken over inverse squares, is 226 cm⁻¹.", "Optical vibrations at Γ, without the longitudinal shift, in cm⁻¹: 207* (×3), 249 (×3), 251* (×3). Those marked * are infrared-active. The lowest optical vibration's kinetic energy is 75% Ge and 25% Ru, and the highest one's 85% Ti and 12% Ru. With the field that a long polar wave brings, the highest frequency in any direction is 328 cm⁻¹, and that vibration's kinetic energy is 62% Ti and 30% Ru."]}, "run_times": {"this_property": ["r²SCAN DFPT Γ-point phonons, permittivity and Born charges with their ground state (4 atoms, 9×9×9 k-mesh, 12×12×12 k-mesh for the field's response in a reduced basis): 81 s on 4 vCPUs (AMD EPYC)."]}}